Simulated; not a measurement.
{"property": "charge levels of a point defect", "host": "quartz-type GeO₂", "formula": "GeO2", "space_group": "P3_121", "defect": "Si on a site of Ge", "symbol": "Si_Ge", "method": "The defects' values and the gaps are calculated by DFT, and not measured. The main ones are the hybrid HSE06's, with PBE0's and r²SCAN's beside them where those were obtained. The program is the DFT code, a plane-wave PAW code, at 420 eV, with one mean-value k-point in each supercell. In every functional the cell is held at r²SCAN's lattice, and the host's sites and the distances between them are r²SCAN's. At each charge r²SCAN relaxed many starts in the small cell (sites, bonds made or broken, spins and random moves), and the best of those in the main cell. HSE06 then relaxed the best few at the charges that might be stable, with further starts where a carrier might settle on one atom. PBE0, whose gap is wider, relaxed HSE06's lowest states again. Charged cells have Kumagai and Oba's correction (Phys. Rev. B 89, 195205), by our own code, with the static permittivity. Band edges are the perfect crystal's in the same functional, a hybrid's from a coarse mesh plus r²SCAN's change to a fine one, and they aren't shifted to the measured gap. As a check of the size, r²SCAN's lowest structures were relaxed again in the large cell. There is no spin–orbit coupling, dispersion term or vibrational energy. Each run's spin is collinear and fixed. Open shells with no net spin were tried only on dangling bonds in a covalent crystal, or where some moments had turned over by themselves. Holes on separate anions were mostly tried only with parallel spins, so their net spin is undecided.", "known_error": "Against 60 measured levels of pairs, most of them in Si and none a deep one in an oxide, this method's HSE06 missed by 0.09 eV on average and by at most 0.42, so close levels or spins may be in the wrong order, and 14 of the 60 came out metastable or at or beyond a band's edge. Against 18 measured binding energies HSE06 missed by 0.21 eV on average and by at most 0.74, nearly always binding too strongly. Other functionals' values weren't checked against measurements. Levels in wide-gap oxides and nitrides are probably less sure, since they move with the share of exact exchange. The large cell moved about 95% of r²SCAN's levels and bindings by 0.09 eV or less, though it tends to move a layered host's further. Searching 61 defects again, with three times the random moves, found a lower state in HSE06 for 5 of them, by 0.2 to 0.5 eV, and at 7 of 183 stable charges.", "definitions": "Each charge has the lowest sites, shape and spin that were found for it, so a level may join states on unlike sites. Levels are thermodynamic. Stable charges, structures and unlabelled values are HSE06's. A level at or just beyond an edge is of a localised state, and may lie inside the real gap, above all where HSE06's is too narrow. Another functional's values are for the same charges, from its own valence band, and may lie outside its own gap. They're left out where no such state was obtained in it, or its lowest isn't counted. A state isn't counted if a carrier has over 30% of its weight spread on the far half of the atoms, so shallow, hydrogen-like levels are missing, and such a donor or acceptor shows as charged across the gap. Nor is one in which the host breaks down at an extreme charge, by joining its anions with more holes than the parts bring or by further atoms leaving their sites, though most that have a milder charge's shape do count, as do most pairs with v_O at +2. Such states weren't searched in full. A state's energy is its cell's less the perfect cell's, with its electrons exchanged at the valence band's top and no reservoir for its atoms. Its nearest atoms are in Å from its middle. An atom's moment is the spin in its share of the cell, which can be a neighbour's dangling bond's. A small v is a vacancy.", "band_gap_eV": {"HSE06": 5.47, "PBE0": 6.21, "r2SCAN": 4.22}, "stable_charges_in_HSE06": [0], "charge_transition_levels": [], "states": [{"method": "HSE06", "charge": 0, "stable_for_fermi_levels_eV": [0.0, 5.47], "net_spin_μB": 0, "structure": "One Si lies on a 4-fold site of Ge, with 4 O at 1.62 Å.", "energy_eV": {"HSE06": 3655.918}, "of_which_Kumagai_Oba_correction_eV": 0, "nearest_atoms": ["Si 0.00 0.00 0.00", "O -0.58 1.42 0.52", "O 1.52 0.21 -0.52", "O -0.85 -0.58 -1.26", "O -0.08 -1.02 1.26"]}], "search": {"charges_tried": [-2, -1, 0, 1], "r2SCAN_relaxations_in_the_small_cell": 224, "r2SCAN_relaxations_in_the_main_cell": 7, "HSE06_relaxations": 6}, "host_crystal": {"lattice": "relaxed in r²SCAN", "primitive_cell_Å": ["4.9865 0.0000 0.0000", "-2.4932 4.3184 0.0000", "0.0000 0.0000 5.6772"], "atoms_Å": ["Ge 2.2495 0.0000 1.8924", "Ge -1.1247 1.9481 3.7848", "Ge 1.3685 2.3703 0.0000", "O -1.2737 3.0090 2.4028", "O 0.5242 1.7109 4.2952", "O 0.7495 3.9169 0.5104", "O 3.2427 0.4015 3.2744", "O 1.2196 1.3094 1.3820", "O 3.0174 2.6075 5.1668"], "static_permittivity_in_r2SCAN_xx_yy_zz": [5.9, 5.9, 6.0], "supercells": {"small": {"atoms": 72, "nearest_image_Å": 10.3}, "main": {"atoms": 126, "nearest_image_Å": 12.4, "matrix": [[0, 1, -2], [2, -1, 0], [-3, -2, 0]], "k_point": [0.23, 0.353, -0.208]}, "large": {"atoms": 270, "nearest_image_Å": 16}}}, "notes_on_the_results": {"notes_with_values_in_HSE06_unless_they_name_another_method": ["In HSE06 the host traps a hole by itself, 0.03 eV from the band's edge, so a further one that a defect holds no more than 0.05 eV deeper isn't counted."]}, "run_times": ["search of many r²SCAN relaxations, four at a time, in the small cell, 4 runs (72 atoms): 433 to 1,504 s each on 16 vCPUs (AMD EPYC).", "r²SCAN relaxation, in the main cell, 8 runs: 32 to 150 s each on 8 vCPUs (AMD EPYC).", "HSE06 band edges, in the primitive cell (9 atoms): 16 s on 32 vCPUs (AMD EPYC).", "r²SCAN band edges, in the primitive cell, 2 runs (9 atoms): 5 to 15 s each on 32 vCPUs (AMD EPYC).", "HSE06 relaxation, in the main cell, 7 runs: 5 to 19 s each on one H100.", "r²SCAN relaxation, in the large cell, 2 runs: 4 to 5 s each on one H100.", "PBE0 relaxation, in the main cell, 3 runs: 5 to 16 s each on one H100.", "PBE0 band edges, in the primitive cell (9 atoms): 15 s on 32 vCPUs (AMD EPYC)."]}